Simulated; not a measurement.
{"formula": "Ba2MoO4", "space_group": "Immm", "property": "electric field gradients and quadrupole couplings", "method": {"name": "r²SCAN+U (U = 2.7 eV on Mo)", "program": "dft", "known_error": "In our tests on 74 crystals, none a known magnet or with a U, 83 quadrupole couplings lay typically 10% from the measured ones, but small ones can be far off, and in four salts with nearly degenerate d orbitals Fe's Mössbauer splittings were mostly 1.6 to 3 times too large."}, "notes": ["The gradients are for atoms at rest. Vzz is the tensor's principal value of largest size. A coupling is the size of eQVzz/h, for the isotope's tabulated quadrupole moment Q (Stone, IAEA, INDC(NDS)-0833, 2021). A site's number counts its element's sites in the structure's order.", "The gradients are those of the magnetic state, whose order, uneven filling of the orbitals or slight distortion can give a site a gradient or an asymmetry that the structure's symmetry forbids. Where it makes a site's atoms differ, the largest is given. An NQR line leaves out the hyperfine field of that order, which would split it.", "The remaining notes are on the crystal's structure and ground state.", "r²SCAN+U can choose the wrong magnetic order, or give one to a crystal that really has none.", "With a U, an order of the d orbitals can distort a crystal far more than it really does."], "caution": "Some of these results are doubtful; see the notes after them.", "structure": {"cell": {"a": 3.971, "b": 4.116, "c": 13.548}, "sites": [["Ba", "4i", 0, 0, 0.3523], ["Mo", "2a", 0, 0, 0], ["O", "2b", 0, 0.5, 0.5], ["O", "2d", 0.5, 0, 0.5], ["O", "4i", 0, 0, 0.155]], "relaxed_in": "r²SCAN+U (U = 2.7 eV on Mo)", "starting_structure": "a calculated one, made by putting other elements into a structure from the Materials Project or the Crystallography Open Database and relaxing it with the learned potential PET-OMat"}, "values": {"sites": {"Ba": {"Vzz_1e21_V_per_m2": -2.33, "asymmetry": 0.18, "isotope": "137Ba", "quadrupole_coupling_size_MHz": 13.3, "highest_NQR_line_MHz": 6.68}, "Mo": {"Vzz_1e21_V_per_m2": 4.25, "asymmetry": 0.91, "isotope": "95Mo", "quadrupole_coupling_size_MHz": 2.26, "highest_NQR_line_MHz": 0.606}, "O1": {"Vzz_1e21_V_per_m2": 1.57, "asymmetry": 0.44, "Vzz_axis": "along a (towards a neighbouring Mo)", "isotope": "17O", "quadrupole_coupling_size_MHz": 0.973, "highest_NQR_line_MHz": 0.282}, "O2": {"Vzz_1e21_V_per_m2": 5.22, "asymmetry": 0.6, "Vzz_axis": "along b (towards a neighbouring Mo)", "isotope": "17O", "quadrupole_coupling_size_MHz": 3.23, "highest_NQR_line_MHz": 0.912}, "O3": {"Vzz_1e21_V_per_m2": 2.73, "asymmetry": 0.59, "Vzz_axis": "along c (towards a neighbouring Mo)", "isotope": "17O", "quadrupole_coupling_size_MHz": 1.69, "highest_NQR_line_MHz": 0.478}}}, "ground_state": {"method": "r²SCAN+U", "program": "dft", "energy_above_hull_meV_per_atom": 14, "magnetic_order": "antiferromagnetic", "kind_of_order_is_decided_in_this_method": false}, "notes_on_the_results": {"notes": ["By Löwdin's projections, O1's p orbital along the axis of Vzz holds 1.61 electrons, and the two across it 1.65 each on average; O2's p orbital along the axis of Vzz holds 1.58 electrons, and the two across it 1.70 each on average; O3's p orbital along the axis of Vzz holds 1.61 electrons, and the two across it 1.69 each on average. These counts move charge from anions to cations, so they compare only between sites with like neighbours, and to about 0.03 electron. In our tests an imbalance of under 0.2 electron followed the gradient poorly.", "At Ba and Mo, a coarser mesh of k-points may change the gradient by up to a quarter, or by 0.04 × 10²¹ V/m² where it is small.", "Where the asymmetry is near 1, Vzz's sign and axis say little.", "The remaining notes are on the crystal's structure and ground state.", "The crystal's relaxation began in space group I4/mmm with 7 atoms in the primitive cell, and didn't keep that symmetry.", "The crystal lies 14 meV per atom above another structure of this formula, one from Alexandria in space group Immm too but with its atoms arranged differently.", "The magnetic order is undecided, since the states that were compared may fill their orbitals differently.", "Against the structure on which the magnetic orders were first compared, the lowest one's relaxation strains the crystal by up to 1.9%.", "The electrons with a U may settle in several states, and this is the lowest that a search found in this cell.", "The crystal comes out as a metal with its U, which suits insulators: a U favours moments, and an order of charges or orbitals that would open a gap can be missed."]}, "run_times": {"this_property": ["r²SCAN+U single point with electric field gradients, 2 runs (14 atoms, spin-polarised): 27 s (432 k-points) and 48 s (972 k-points) on 16 vCPUs (AMD EPYC).", "r²SCAN+U single point (14 atoms, 432 k-points, spin-polarised): 34 s on 16 vCPUs (AMD EPYC).", "Together these used 29 vCPU-minutes."]}}